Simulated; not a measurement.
{"formula": "Hf2ZrGe", "space_group": "Cmcm", "property": "plasma frequency and Fermi velocity", "method": {"name": "r²SCAN", "program": "The DFT code and BoltzTraP2 26.3.1", "known_error": "In our tests on 28 metals, its plasma frequencies missed the measured ones by 13% in the median and were mostly too high, most of all in the magnets Fe and FeSn, at 1.7 and 2.6 times the measured."}, "notes": ["BoltzTraP2 interpolated the bands from 235 irreducible k-points. The sums over the Fermi surface are at 300 K, without spin–orbit coupling. The plasma frequency is Drude's, unscreened. All electrons are taken to have one mean free path λ, which isn't calculated. Correlations that make electrons heavier are left out."], "structure": {"cell": {"a": 3.636, "b": 10.734, "c": 8.487}, "sites": [["Hf", "8f", 0, 0.1368, 0.0417], ["Zr", "4c", 0, 0.4384, 0.25], ["Ge", "4c", 0, 0.7338, 0.25]], "relaxed_in": "r²SCAN", "starting_structure": "a calculated one from the Alexandria database"}, "values": {"plasma_frequency_eV": 3.35, "rms_fermi_velocity_1e5_m_per_s": 3.63, "resistivity_times_mean_free_path_1e-16_ohm_m2": 16.2, "lowest_plasma_frequency_eV": 2.13, "highest_plasma_frequency_eV": 4.42, "resistivity_times_mean_free_path_along_best_axis_1e-16_ohm_m2": 9.4, "resistivity_times_mean_free_path_along_worst_axis_1e-16_ohm_m2": 38.4}, "ground_state": {"method": "r²SCAN", "program": "dft", "energy_above_hull_meV_per_atom": 54, "magnetic_order": "none"}, "notes_on_the_results": {"notes": ["The plasma frequency is 4.42 eV along a, 3.11 along c and 2.13 along b, with a root mean square of 3.35. On their own k-mesh, these sums have 0.68 states per eV and atom at the Fermi level.", "The resistivity times λ is 9.40 × 10⁻¹⁶ Ω m² along a, 19.1 along c and 38.4 along b, with a harmonic mean of 16.2."]}, "run_times": {"this_property": ["r²SCAN single point with band energies (8 atoms, 288 k-points, bands at 88 k-points): 23 s on 4 vCPUs (Intel Xeon).", "r²SCAN single point with band energies, 2 runs (8 atoms, 288 k-points): 10 s (bands at 235 k-points) and 12 s (bands at 320 k-points) on 16 vCPUs (AMD EPYC).", "BoltzTraP2, band interpolation and Boltzmann transport, 2 runs (8 atoms, 6 bands): 3 s (88 irreducible k-points) and 3 s (235 irreducible k-points) on 4 vCPUs (AMD EPYC).", "Together these used 7.8 vCPU-minutes."]}}